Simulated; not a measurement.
{"formula": "Nb3Mo2Fe", "space_group": "Cmmm", "property": "magnetic moments under pressure", "method": {"name": "r²SCAN, from cells of slightly less and more volume with the shape and atoms relaxed, at 0 K", "program": "dft", "known_error": "In our tests of r²SCAN on three strongly magnetic metals, the net moment's fall with pressure was within 12% of the measured one in two of them, but three times too small in YFe₂, and in 29 crystals whose d ln m/d ln V was 1 or more, another meta-GGA found no magnetic order in half, and typically differed by a factor of two in the rest."}, "notes": ["The remaining notes are on the crystal's structure and ground state.", "r²SCAN puts the magnetic metals Cr, Fe and Co too low in energy beside many of their compounds, so one that has been made can seem unstable, most of all where that element is among its competing phases.", "r²SCAN can give a metal moments that are too large, or that the real one lacks, and can choose the wrong order."], "structure": {"cell": {"a": 4.512, "b": 13.553, "c": 6.325}, "sites": [["Nb", "4k", 0, 0, 0.2509], ["Nb", "8n", 0, 0.3326, 0.2525], ["Mo", "2b", 0.5, 0, 0], ["Mo", "2c", 0.5, 0, 0.5], ["Mo", "4i", 0, 0.1674, 0], ["Fe", "4j", 0, 0.1671, 0.5]], "relaxed_in": "r²SCAN", "starting_structure": "a calculated one from the Alexandria database"}, "values": {"log_moment_slope_with_log_volume": 2.58, "hydrostatic_bulk_modulus_GPa": 199}, "ground_state": {"method": "r²SCAN", "program": "dft", "energy_above_hull_meV_per_atom": 60, "magnetic_order": "ferromagnetic"}, "notes_on_the_results": {"notes": ["With 2% less and more volume (steps of 0.02 in ln V), and the shape and atoms relaxed, in the same magnetic order, the pressure changes by +4.15 and −3.80 GPa, which is a bulk modulus of 199 GPa. Each 1% of volume changes a by 0.34%, b by 0.33% and c by 0.33%.", "The integral of the spin density's size, which is 0.64 μB per atom, changes by −5.14% when squeezed and by +5.19% when stretched, so d ln m/d ln V is 2.58. The net moment changes by −0.022 and +0.023 μB per formula unit."]}, "run_times": {"this_property": ["r²SCAN relaxation in a fixed cell, 6 runs (12 atoms, 480 k-points, spin-polarised): from 31 s (1 step) to 86 s (3 steps) on 16 vCPUs (Intel Xeon), summing to 5.5 min."]}}